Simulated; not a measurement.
{"formula": "Na3Er2PuS6", "space_group": "C2/m", "property": "band gap", "method": {"name": "HSE06, without phonons or spin–orbit coupling", "program": "our DFT code", "known_error": "We have no test on such magnets, and in our tests on four magnetic dioxides of actinides HSE06 missed the measured gap by 0.3 eV on average."}, "notes": ["Whether the gap is direct is judged in the zone of the magnetic cell, which is twice as large as the crystal's primitive cell and folds its bands.", "Real 4f levels can lie within the gap, and absorb light below it.", "Spin–orbit coupling, which is left out, splits a partly filled f shell, and may change this gap markedly.", "The remaining notes are on the crystal's structure and ground state.", "Er is calculated as trivalent, with its 4f electrons held in the core, so their moment and levels are left out. Its PAW file is pslibrary's, regenerated with an added f projector that was set by agreement with VASP.", "A partly filled 5f shell has several states in r²SCAN, and a calculation can end in one that is up to 0.1 eV per atom above the lowest, with another gap and another ranking of the magnetic orders.", "r²SCAN puts the filled 5f levels of plutonium too high and the empty ones too low, so the real gap may be much wider than r²SCAN's.", "The ground state's values with spin–orbit coupling are our DFT code's without it, plus the changes that VASP finds in r²SCAN, since our DFT code can't add it with our PAW files that hold 4f electrons in the core.", "r²SCAN can choose the wrong magnetic order, or give one to a crystal that really has none."], "caution": "The crystal's structure or ground state is in some doubt; see the notes after the results.", "values": {"band_gap_eV": 2.72, "gap_type": "indirect, but nearly direct", "least_direct_gap_eV": 2.73, "band_gap_with_spin_orbit_eV": null}, "structure": {"cell": {"a": 6.915, "b": 11.937, "c": 6.992, "beta": 109.24}, "sites": [["Na", "2a", 0, 0, 0], ["Na", "4g", 0, 0.3336, 0], ["Er", "4h", 0, 0.1667, 0.5], ["Pu", "2d", 0, 0.5, 0.5], ["S", "4i", 0.2343, 0, 0.7284], ["S", "8j", 0.2467, 0.3295, 0.7273]], "relaxed_in": "r²SCAN", "starting_structure": "a calculated one from the Alexandria database"}, "ground_state": {"method": "r²SCAN", "program": "our DFT code", "energy_above_hull_meV_per_atom": 3, "band_gap_eV": 1.01, "band_gap_with_spin_orbit_eV": 0.89, "magnetic_order_without_4f_moments": "antiferromagnetic", "kind_of_order_is_decided_in_this_method": false}, "notes_on_the_results": {"notes": ["HSE06 with spin–orbit coupling isn't set up here for magnets. The change that the coupling makes in VASP's r²SCAN would leave a gap of 2.59 eV, but what it does to this partly filled shell there needn't hold in HSE06.", "The remaining notes are on the crystal's structure and ground state.", "The ground state's moments on plutonium are the spins alone, without the orbital moments that spin–orbit coupling brings. The real moments on plutonium, and their order, may be quite different, or they may vanish.", "The magnetic order is undecided, since the lowest states are too close to rank with confidence.", "The ground state's band edges weren't searched for again with spin–orbit coupling, so its gap with that may be too wide."]}, "run_times": {"this_property": ["Our DFT code, HSE06 single point with band energies, 2 runs (24 atoms, 18 k-points, bands at 7 k-points, spin-polarised): 21 to 27 min each on 32 vCPUs (AMD EPYC).", "Our DFT code, PBEsol+U single point, 2 runs (24 atoms, 8 k-points, spin-polarised): 11 s to 3.4 min each on 4 vCPUs (AMD EPYC).", "Our DFT code, PBEsol+U search for the lowest filling of the orbitals (24 atoms, 8 k-points, spin-polarised, light settings): 2.4 min on 4 vCPUs (AMD EPYC).", "Together these used 26 vCPU-hours."]}}